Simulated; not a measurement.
{"formula": "Sc5ZrIn2", "space_group": "Pbam", "property": "plasma frequency and Fermi velocity", "method": {"name": "r²SCAN", "program": "The DFT code and BoltzTraP2 26.3.1", "known_error": "In our tests on 28 metals, its plasma frequencies missed the measured ones by 13% in the median and were mostly too high, most of all in the magnets Fe and FeSn, at 1.7 and 2.6 times the measured."}, "notes": ["BoltzTraP2 interpolated the bands from 704 irreducible k-points. The sums over the Fermi surface are at 300 K, without spin–orbit coupling. The plasma frequency is Drude's, unscreened. All electrons are taken to have one mean free path λ, which isn't calculated. Correlations that make electrons heavier are left out.", "These are the figures of the magnetic order that is given, and can change much with that order.", "The remaining notes are on the crystal's structure and ground state.", "r²SCAN can give a metal moments that are too large, or that the real one lacks, and can choose the wrong order."], "structure": {"cell": {"a": 6.399, "b": 12.804, "c": 4.504}, "sites": [["Sc", "2a", 0, 0, 0], ["Sc", "4g", -0.0011, 0.2494, 0], ["Sc", "4h", 0.2475, 0.624, 0.5], ["Zr", "2c", 0, 0.5, 0], ["In", "4h", 0.2484, 0.8744, 0.5]], "relaxed_in": "r²SCAN", "starting_structure": "a calculated one from the Alexandria database"}, "values": {"plasma_frequency_eV": 2.3, "rms_fermi_velocity_1e5_m_per_s": 2.57, "resistivity_times_mean_free_path_1e-16_ohm_m2": 26.8, "lowest_plasma_frequency_eV": 2.09, "highest_plasma_frequency_eV": 2.5, "resistivity_times_mean_free_path_along_best_axis_1e-16_ohm_m2": 23.0, "resistivity_times_mean_free_path_along_worst_axis_1e-16_ohm_m2": 32.4, "spin_polarisation_of_current_percent": -14}, "ground_state": {"method": "r²SCAN", "program": "dft", "energy_above_hull_meV_per_atom": 32, "magnetic_order": "ferromagnetic"}, "notes_on_the_results": {"notes": ["The plasma frequency is 2.50 eV along c, 2.31 along a and 2.09 along b, with a root mean square of 2.30.", "The resistivity times λ is 23.0 × 10⁻¹⁶ Ω m² along c, 26.5 along a and 32.4 along b, with a harmonic mean of 26.8.", "The mean plasma frequency is 1.51 eV for the majority spin and 1.74 eV for the minority spin, which add in squares. In these sums the two spins have 0.51 and 0.20 states per eV and atom, with root-mean-square velocities of 1.99 and 3.66 × 10⁵ m/s. With one relaxation time, the current's spin polarisation is 14%, in favour of the minority spin."]}, "run_times": {"this_property": ["r²SCAN single point with band energies, 8 runs (16 atoms, 240 k-points, spin-polarised): from 34 s (bands at 50 k-points) to 1.7 min (bands at 352 k-points) on 16 vCPUs (AMD EPYC), summing to 10 min.", "BoltzTraP2, band interpolation and Boltzmann transport, 4 runs (16 atoms): from 5 s (24 bands, 115 irreducible k-points) to 9 s (24 bands, 704 irreducible k-points) on 4 vCPUs (AMD EPYC), summing to 28 s.", "Together these used 2.8 vCPU-hours."]}}